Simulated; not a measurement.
{"formula": "Co2Al3", "space_group": "I4/mmm", "property": "magnetic ground state among collinear orders", "method": {"name": "r²SCAN", "program": "dft", "known_error": "On metals of V to Ni other than oxides and halides in our tests, it told rightly whether a magnet has a net moment or is an antiferromagnet in 82 of 96, made strong magnets' net moments 14% too large on average, and gave moments to 13 of 22 that have no magnetic order. Its competing phases and elements may have used one too. Put on one zero, their energies agreed within 0.13 meV per atom in nine of ten, but about one magnetic run in fifty ended in another state."}, "notes": ["The moments are spins alone, and a site's is that within a sphere whose radius is about 0.4 of its atom's shortest bond.", "r²SCAN puts the magnetic metals Cr, Fe and Co too low in energy beside many of their compounds, so one that has been made can seem unstable, most of all where that element is among its competing phases.", "r²SCAN can give a metal moments that are too large, or that the real one lacks, and can choose the wrong order."], "caution": "Some of these results are doubtful; see the notes after them.", "values": {"magnetic_order": "antiferromagnetic", "kind_of_order_is_decided_in_this_method": false, "net_moment_μB_per_formula_unit": 0.0, "site_moments_μB": {"Co": [0.85, -0.85]}, "list_of_orders": [{"order": "parallel spins", "energy_meV_per_magnetic_atom": 0}, {"order": "the ground state's order (spins opposed in all of the Co–Co pairs at 2.89 Å, none at 2.93 Å and none at 4.69 Å)", "energy_meV_per_magnetic_atom": 1.6}, {"order": "spins opposed in none of the Co–Co pairs at 2.89 Å, none at 2.93 Å and all at 4.69 Å", "energy_meV_per_magnetic_atom": 3.3}, {"order": "spins opposed in all of the Co–Co pairs at 2.89 Å, none at 2.93 Å and all at 4.69 Å", "energy_meV_per_magnetic_atom": 7.1}]}, "structure": {"cell": {"a": 2.949, "c": 14.02}, "sites": [["Co", "4e", 0, 0, 0.3981], ["Al", "2a", 0, 0, 0], ["Al", "4e", 0, 0, 0.1899]], "relaxed_in": "r²SCAN", "starting_structure": "a calculated one from the Alexandria database"}, "ground_state": {"method": "r²SCAN", "program": "dft", "energy_above_hull_meV_per_atom": 19}, "notes_on_the_results": {"notes": ["By their coarse meshes of k-points, the list's energies can be several meV off.", "The magnetic order is undecided, since the lowest states are too close to rank with confidence. One of them has a net moment of 1.2 μB per formula unit, and the values are for another. Spins are opposed in all of the Co–Co pairs at 2.86 Å and in none at 2.95 Å. The spins form (001) layers 2.9 to 4.2 Å apart, two up and two down.", "This is the lowest state found from 11 collinear starts. The list's distances and energies, per Co, are from rougher runs with fewer k-points, on the structure relaxed from parallel spins. With the two compared states relaxed and with the full k-points, this state lies 0.4 meV per Co below parallel spins. The list leaves out further states, from +47 up."]}}